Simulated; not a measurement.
{"formula": "Sr2CrWO6", "space_group": "P2_1/c", "property": "magnetocrystalline anisotropy and orbital moments", "method": {"name": "r²SCAN with spin–orbit coupling, by second variation with a local stand-in for r²SCAN's exchange–correlation kernel in the spins' response", "program": "dft", "known_error": "On insulators with first-row d³ or high-spin d⁵ ions in our tests, it missed the measured anisotropy by up to 0.35 meV per magnetic atom."}, "notes": ["The finest k-mesh has 1,280 points, with 137 empty bands and a smearing of 0.1 eV.", "An element's sites are numbered as they come in the structure.", "The remaining notes are on the crystal's structure and ground state.", "The gap in r²SCAN+U may be too narrow, but a U on Mo or W can also open a gap in a crystal that is really a metal.", "The magnetic orders were compared without spin–orbit coupling, which is strong on W, and can change which is lowest.", "r²SCAN+U can choose the wrong magnetic order, or give one to a crystal that really has none."], "caution": "Some of these results are doubtful; see the notes after them.", "values": {"anisotropy_constant_MJ_per_m3": null}, "structure": {"cell": {"a": 5.555, "b": 5.527, "c": 9.682, "beta": 125.27}, "sites": [["Sr", "4e", 0.2493, 0.0064, 0.7488], ["Cr", "2a", 0, 0, 0], ["W", "2d", 0.5, 0, 0.5], ["O", "4e", 0.2136, -0.0001, 0.2489], ["O", "4e", 0.256, 0.7407, 0.0193], ["O", "4e", 0.2839, 0.2448, 0.017]], "relaxed_in": "r²SCAN+U (U = 1 eV on Cr and 3 eV on W)", "starting_structure": "a calculated one from the Alexandria database"}, "ground_state": {"method": "r²SCAN+U", "program": "dft", "energy_above_hull_meV_per_atom": 13, "magnetic_order": "ferrimagnetic"}, "notes_on_the_results": {"notes": ["None of the figures below is given as a value, since r²SCAN loses the gap that the crystal has in its ground state.", "Spin–orbit coupling is added to the collinear state by second variation. In r²SCAN the spin moments within atomic spheres are Cr 2.18, W −0.33 μB. This calculation leaves out the U, so its moments and gap differ from the ground state's. The net spin moment gives μ₀M = 0.19 T. The magnetic atoms are taken to be those of Cr and W.", "The easiest direction comes out as [1 0 −0.12]. Spins along [1 0 0.82] cost 0.054 meV per magnetic atom more, and along b, the hardest, 0.395. The barrier between the first two is K = 0.143 MJ/m³, to within about 0.218 from the k-points and their smearing.", "Orbital moments within atomic spheres, in second variation, with the spins along [1 0 −0.12] and then along [1 0 0.82], and positive where parallel to the atom's spin: Cr −0.009 and −0.016; W −0.149 and −0.137; O1 −0.001 and 0.008; O3 0.002 and 0.000; O2 0.004 and 0.000 μB.", "In the calculated order, spins are opposed in all of the Cr–W pairs at 3.92 Å and in all at 3.95 Å. The real crystal's pattern can be another.", "The remaining notes are on the crystal's structure and ground state.", "The lowest calculated mixture of competing phases rests on the fitted energy of W, with which that metal's compounds are usually off by 0.1 eV for each of its atoms, and seldom by over 0.3. Alloys and other metal-rich compounds of W are left out in r²SCAN+U, and one of them might lower the mixture."]}, "run_times": {"this_property": ["r²SCAN single point with force-theorem magnetic anisotropy, 3 runs (20 atoms, spin-polarised): from 45 s (75 k-points) to 4.3 min (160 k-points, 1,280-point k-mesh for the non-self-consistent bands) on 16 vCPUs (AMD EPYC), summing to 6.4 min.", "pymatgen, Ewald sums of magnetic dipoles: 1 s on 4 vCPUs (AMD EPYC).", "Together these used 1.7 vCPU-hours."]}}